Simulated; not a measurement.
{"film": "amorphous In–Zn oxide (In:Zn = 1:5)", "defect": "an oxygen vacancy", "method": "Plane-wave PAW DFT in VASP 6.6.1, with the potentials In_d, Ga_d_GW, Zn, O and H, at 450 eV, in a periodic amorphous cell of about 72 metal atoms, made self-consistent at the one k-point (¼, ¼, ¼). Each run begins with a rough one in PBEsol, which in a charged cell gives a BRMIX warning, as it starts from neutral atoms. Every run is a single point at a structure that r²SCAN relaxed in our DFT code, in a cell that a learned potential had quenched. A defect's structure is a minimum from a search about one site. It needn't be the lowest there, nor its charge the stable one. The cell has one defect for about 100 O, and a uniform background cancels any charge. Its O are matched to the perfect film's by the least movement, which also names any vacant site, and a distance from the defect is from the nearest of that site and its H. The O K edge is the absorption of X-rays by one O's 1s electron, in the dipole approximation, as the mean of three polarisations. The cell is made self-consistent, without spin, with a whole 1s electron or half of one taken from that O and from the cell, in the meta-GGA r²SCAN or LAK. With that density held, the empty levels are found at four special k-points. A line's energy is its level, plus the cost in total energy of the whole hole in the same functional, plus one constant for each method, which puts crystalline ZnO's highest peak at 537.6 eV, the median of seven published spectra, which span 1.1 eV. Lines are Gaussians, 1 eV wide at half height, and there are no vibrations or excitations of a second electron. Everything is for 528 to 548 eV. The edge is where the cross-section first reaches 0.25 Mb, the mean energy is weighted by it, and a peak is a maximum that stands out by 3% of the highest. An initial-state shift is the depth of r²SCAN's 1s level with no hole, less the mean in the perfect cell. For that, the levels of the half of the atoms that lie furthest from the defect are aligned with the perfect cell's. The O is the hydroxyl's, or at a vacancy the one within 4 Å whose level the vacancy changes most, up or down. It's compared with the O at the same site of the perfect film. A film's spectrum would be the mean over all its O. In, Ga and Zn count as bonded to O within 2.65, 2.35 and 2.5 Å, and to H within 2.45, 2.2 and 2.25, and H to O within 1.3.", "film's_making": "The film is modelled by 6 cubic, periodic and stoichiometric cells of 150 atoms, with no surface and no hydrogen of their own. A learned potential cooled each from a melt, at 30 K/ps from 1,900 to 700 K, at no pressure. Most compositions were cooled more slowly, but those like this one then tend to crystallise. 2 more of this film's cells were dropped for beginning to crystallise. r²SCAN relaxed the cells to zero pressure, though a cube keeps a shear stress of about 1 GPa, and aged them: it put a vacancy (neutral, and +2) or a proton at each O, or a hydride beside each metal atom, relaxed, undid that and relaxed again, and kept any form that was over 0.04 eV lower with no O–O or metal–metal bond. A wider search can still find lower ones. A sputtered or ALD film isn't made so, and its structure may differ.", "known_errors": "At three sites in r²SCAN with a whole hole, a 3×3×3 mesh in place of the four k-points changed the cross-section by 1% on average, and moved the edge and peaks by at most 0.1 eV, though a faint peak can come or go. No larger cell was tried, and no second code has repeated a spectrum.", "lab_check": "Six measured peaks of crystalline β-Ga₂O₃, In₂O₃ and Mg(OH)₂ were compared with our nearest ones. On the scale that we had fixed beforehand, from the highest peaks of ZnO and MgO, r²SCAN's with a whole hole were 1.0 eV off on average, or 30% of the peaks' spacing, which misses our bar of 15%. That matched different peaks of MgO, so after seeing the spectra we set the scale here on ZnO alone. On it the miss is 0.5 eV (15%) with a whole hole in either functional, which is no fresh test. Half a hole does as well on the oxides, but gives no separate first peak in the hydroxide. The heights weren't checked, and we found no measured spectrum of a film like these or of a defect.", "series": "O K edges: oxygen vacancies in amorphous In–Zn oxide (In:Zn = 1:5)", "cell": {"name": "cell 2, site 94", "atoms_with_no_defect": "In12 Zn60 O78", "side_Å": 12.24, "film's_density_g/cm³": 5.92}, "charge": "0", "metals_about_the_vacant_site_in_the_perfect_film": "Zn4", "atoms_within_4_Å_of_the_defect_or_described_below,_by_their_numbers_in_this_cell,_xyz_in_Å": "the vacant site: 0.00 0.00 0.00; Zn 71: 1.05 -0.05 -1.09; Zn 39: -0.87 -1.63 -0.04; Zn 56: 0.86 -0.69 1.61; Zn 25: -1.22 2.02 -0.35; O 124: -0.88 -1.54 1.97; O 134: 2.15 1.69 -0.81; O 118: -0.02 2.61 1.18; O 99: -2.66 1.11 0.81; O 84: 0.48 -0.43 -3.01; O 77: 2.14 -1.74 -1.50; Zn 30: -2.28 -0.22 2.22; O 137: 0.19 -3.23 -0.44; O 101: -2.71 -1.77 -0.56; O 108: 1.59 0.80 2.81; In 8: 2.10 2.29 1.26; O 126: -1.30 2.11 -2.29; Zn 61: -0.25 1.77 2.96; O 85: 2.42 -1.84 1.73; Zn 47: 2.26 -2.91 0.01; In 0: 0.55 -2.75 -2.55; Zn 36: -3.89 -0.04 -0.40", "about_this_form": ["In r²SCAN this form's highest filled level lies 0.3 to 0.7 eV under the conduction edge. "], "O": "atom 124", "is": "the most changed O within 4 Å", "neighbours_(and_how_many_O_each_metal_has)": "Zn at 1.94 Å (4 O), Zn at 1.95 Å (4 O), Zn at 1.97 Å (3 O), Zn at 2.01 Å (3 O)", "from_the_defect_Å": 2.65, "in_the_perfect_film": "Zn at 1.92 Å (4 O), Zn at 1.94 Å (4 O), Zn at 1.96 Å (4 O), Zn at 2.02 Å (4 O)", "moved_from_there_Å": 0.11, "initial-state_shift_in_r²SCAN_eV": 0.25, "of_which_the_change_from_the_perfect_film_eV": 0.18, "absorption_in_the_perfect_film": {"cross-section_in_Mb_at_every_0.5_eV_from_528_eV": {"r²SCAN, whole hole": "0.00 0.00 0.00 0.00 0.00 0.01 0.03 0.08 0.19 0.32 0.48 0.64 0.87 1.06 1.01 0.84 0.82 0.88 0.95 0.90 0.82 0.75 0.69 0.63 0.57 0.52 0.52 0.52 0.50 0.48 0.44 0.40 0.41 0.36 0.29 0.26 0.24 0.24 0.26 0.28 0.30", "r²SCAN, half a hole": "0.00 0.00 0.00 0.00 0.01 0.03 0.07 0.14 0.23 0.32 0.43 0.59 0.85 0.99 0.94 0.89 0.88 0.96 1.02 1.05 1.05 0.99 0.93 0.84 0.73 0.70 0.69 0.66 0.64 0.61 0.55 0.53 0.49 0.41 0.34 0.30 0.28 0.30 0.31 0.32 0.36", "LAK, whole hole": "0.00 0.00 0.00 0.00 0.00 0.01 0.03 0.10 0.21 0.35 0.52 0.68 0.89 1.04 0.94 0.80 0.79 0.84 0.91 0.85 0.77 0.72 0.67 0.62 0.55 0.50 0.50 0.50 0.47 0.46 0.42 0.39 0.40 0.35 0.28 0.24 0.23 0.23 0.25 0.27 0.30"}, "peaks_in_eV_(and_Mb)": {"r²SCAN, whole hole": "534.6 (1.08), 537.0 (0.96)", "r²SCAN, half a hole": "534.5 (0.99), 537.8 (1.06)", "LAK, whole hole": "534.5 (1.04), 537.0 (0.91)"}, "edge_eV": {"r²SCAN, whole hole": 532.25, "r²SCAN, half a hole": 532.13, "LAK, whole hole": 532.14}, "mean_energy_eV": {"r²SCAN, whole hole": 538.55, "r²SCAN, half a hole": 538.84, "LAK, whole hole": 538.47}}, "absorption_with_the_defect": {"cross-section_in_Mb_at_every_0.5_eV_from_528_eV": {"r²SCAN, whole hole": "0.00 0.00 0.00 0.00 0.00 0.03 0.07 0.13 0.23 0.34 0.46 0.59 0.75 1.01 1.07 0.97 0.99 0.95 0.90 0.82 0.73 0.70 0.69 0.61 0.53 0.48 0.46 0.46 0.45 0.43 0.40 0.39 0.39 0.35 0.28 0.26 0.26 0.27 0.28 0.28 0.29", "r²SCAN, half a hole": "0.00 0.00 0.00 0.01 0.04 0.09 0.13 0.20 0.28 0.37 0.44 0.55 0.79 0.98 1.00 1.06 1.05 1.03 1.04 1.02 0.98 0.96 0.89 0.79 0.68 0.63 0.62 0.60 0.57 0.52 0.50 0.51 0.46 0.37 0.32 0.30 0.31 0.32 0.32 0.32 0.34", "LAK, whole hole": "0.00 0.00 0.00 0.00 0.01 0.03 0.08 0.15 0.25 0.36 0.48 0.60 0.79 1.04 1.02 0.92 0.94 0.89 0.85 0.78 0.70 0.68 0.67 0.60 0.52 0.46 0.44 0.44 0.42 0.41 0.38 0.37 0.38 0.34 0.27 0.25 0.25 0.26 0.27 0.28 0.29"}, "peaks_in_eV_(and_Mb)": {"r²SCAN, whole hole": "534.8 (1.09)", "r²SCAN, half a hole": "535.7 (1.07)", "LAK, whole hole": "534.7 (1.08)"}, "edge_eV": {"r²SCAN, whole hole": 532.08, "r²SCAN, half a hole": 531.79, "LAK, whole hole": 531.99}, "mean_energy_eV": {"r²SCAN, whole hole": 538.44, "r²SCAN, half a hole": 538.61, "LAK, whole hole": 538.37}}, "change_from_the_perfect_film_eV": {"edge": {"r²SCAN, whole hole": -0.17, "r²SCAN, half a hole": -0.34, "LAK, whole hole": -0.16}, "mean energy": {"r²SCAN, whole hole": -0.1, "r²SCAN, half a hole": -0.23, "LAK, whole hole": -0.1}}, "run_times": ["r²SCAN ground state, with core levels and field gradients, in VASP, 2 runs (149 to 150 atoms): 463 to 552 s each on 16 vCPUs (AMD EPYC, Intel Xeon).", "r²SCAN single point with a core hole, and its absorption at that density, in VASP, 2 runs (149 to 150 atoms): 1,205 to 1,257 s each on 16 vCPUs (Intel Xeon).", "r²SCAN single point with half a core hole, and its absorption at that density, in VASP, 2 runs (149 to 150 atoms): 923 to 1,351 s each on 16 vCPUs (Intel Xeon).", "LAK single point with a core hole, and its absorption at that density, in VASP, 2 runs (149 to 150 atoms): 1,052 to 1,132 s each on 16 vCPUs (AMD EPYC, Intel Xeon).", "LAK ground state, with core levels and field gradients, in VASP, 2 runs (149 to 150 atoms): 418 to 441 s each on 16 vCPUs (Intel Xeon)."]}